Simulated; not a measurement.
{"reaction": "Sb(SiMe3)3 → Sb(SiMe3)2 + SiMe3", "what": "Loss of SiMe3 from tris(trimethylsilyl)antimony as a radical, in the gas", "ligands": {"SiMe3": "trimethylsilyl"}, "about": "Each species is calculated as one uncharged molecule in vacuum, in its lowest form found, whatever its form in a real solid, liquid or vapour. Molecules are chosen to fill series, and some have never been made.", "series": ["Loss of SiMe3 from M(SiMe3)3 as a radical, in the gas", "Loss of X from SbX3 as a radical, in the gas", "Loss of SiMe3 from Sb(SiMe3)Z2 as a radical, in the gas"], "method": {"program": "The DFT code, in Gaussian basis sets, with all electrons and scalar relativity (X2C).", "structures": "Shapes, conformers and spins were searched with the learned potential OrbMol-v2. The lowest few of each spin were then relaxed in PBE0-D3(BJ), which also gave the harmonic vibrations. That used x2c-TZVPPall on C and H, and the energies' basis on other atoms.", "energies": "Single points on those structures, each with a search for lower electronic states, in x2c-TZVPPall (quadruple zeta from K on) with added diffuse functions, and with no counterpoise correction. Open shells are unrestricted, and so is a singlet where that lowers it. Each species has the spin that is lowest in ωB97M-V, which is the main method. ωB97M(2) is a double hybrid.", "CCSD(T)": "On restricted Hartree–Fock orbitals, in x2c-TZVPPall, plus MP2's change on going to x2c-QZVPPall with added diffuse functions. Hf to Hg instead have cc-pwCVTZ-PP and cc-pwCVQZ-PP, with core potentials. The valence is correlated, with any shells just under it, and the rest is frozen. It isn't extrapolated to a complete basis.", "thermal_terms": "An ideal gas at 1 bar, of rigid rotors with PBE0-D3(BJ)'s unscaled harmonic vibrations. The entropy of modes under about 100 cm⁻¹ is damped by Grimme's formula. Only one conformer counts, so entropies and free energies of floppy molecules are rough. All the methods share these terms, and the spin–orbit shift.", "charges_and_bond_orders": "Intrinsic charges and spin populations come from the DFT code's own form of intrinsic atomic orbitals, and bond orders are Wiberg–Mayer indices in similar orbitals.", "spin_orbit_coupling": "Its shift is that of self-consistent two-component PBE0, in a triple-zeta basis with spin–orbit core potentials on heavy atoms. A light degenerate radical has its first-order lowering instead, and a free F, Cl or Br atom has its hydride's shift plus that lowering (an atom's from the DFT code's built-in PBE atom)."}, "check_against_measurements": "On 36 measured main-group bond enthalpies (nearly all to H, halogens or alkyls, and none of them to Ga or In), ωB97M-V is off by a mean of 10 kJ/mol (3.1%), and passes the marks that were set beforehand. Its changes between like molecules are 18% off, and 40 of the 40 clear ones have the right sign. The other methods' mean errors are PBE0-D3(BJ) 4.7% on 39, r²SCAN-D4 5.4% on 39, ωB97M(2) 3.3%, CCSD(T) 3.3% on 38. Cases that the two ωB97M functionals were probably fitted to don't count for those.", "check_of_the_search": "Of 139 random reactions that were searched again, with 2.5 times the effort and other random starts, 0 of 263 species and 2 of 32 saddles came out over 4 kJ/mol lower. The largest fall in a barrier was 41 kJ/mol (13%). The reaction enthalpies moved by a mean of 0.1 kJ/mol (0.04%). That leaves out 1 whose repeat hadn't ended.", "products_less_reactants": {"enthalpy_at_298_K_kJ_per_mol": {"ωB97M-V": 272.9, "PBE0-D3(BJ)": 265.5, "r²SCAN-D4": 248.8, "ωB97M(2)": 276.5, "CCSD(T)": 271.9}, "agreement": "The 5 values agree on its sign. They span 28 kJ/mol, or 10% of ωB97M-V's.", "its_parts_kJ_per_mol": {"ωB97M-V electronic energy": 281.6, "spin–orbit shift": -1.4, "PBE0-D3(BJ) zero-point energy": -7.4, "heating to 298 K": 0.2}, "PBE0-D3(BJ)_entropy_at_298_K_J_per_mol_K": 204, "ωB97M-V_Gibbs_energy_at_1_bar_kJ_per_mol": {"298 K": 212, "500 K": 169, "700 K": 127}, "D3(BJ)_dispersion's_part_of_PBE0's_value_kJ_per_mol": 31.7}, "the_broken_bond_in_PBE0-D3(BJ)": {"ligand": "SiMe3", "distances_Å": {"Sb–Si": 2.568}, "bond_order": 0.94, "relaxed_force_constant_N_per_m": 134, "ligand's_intrinsic_charge_e": 0.07, "ligand's_Bader_charge_e": 0.15, "electronic_energy_to_part_the_unrelaxed_fragments_kJ_per_mol": 276, "their_relaxation_afterwards_kJ_per_mol": {"the rest": -2, "the ligand": -1}}, "ceilings_on_the_rate": {"method": "A rough ceiling, as no path was searched: the equilibrium constant, times the rate at which the two products would rejoin if every collision of hard spheres 5 Å across did so, and at most kT/h. A barrier to rejoining, a change of spin or the need to line up makes the real rate lower, perhaps by powers of ten. It's the forward rate alone, in the high-pressure limit, so a small molecule at a reactor's pressure can be far slower, and a surface far faster. The rates aren't checked against measurements, and an error of 10 kJ/mol changes one 8-fold at 300 °C. The methods share their entropies, whose error can be tenfold too, and isn't in the spread.", "200 °C": {"log10_of_the_rate_per_s": {"ωB97M-V": -9.6, "PBE0-D3(BJ)": -8.8, "r²SCAN-D4": -6.9, "ωB97M(2)": -10.0, "CCSD(T)": -9.5}, "spread_across_methods_in_powers_of_ten": 3.1, "in_ωB97M-V": {"set_by": "the products' parting", "ΔH_kJ_per_mol": 270, "log10_of_the_prefactor_of_exp(−ΔH/RT)_per_s": 20.3}}, "300 °C": {"log10_of_the_rate_per_s": {"ωB97M-V": -4.3, "PBE0-D3(BJ)": -3.7, "r²SCAN-D4": -2.1, "ωB97M(2)": -4.7, "CCSD(T)": -4.2}, "spread_across_methods_in_powers_of_ten": 2.5, "in_ωB97M-V": {"set_by": "the products' parting", "ΔH_kJ_per_mol": 269, "log10_of_the_prefactor_of_exp(−ΔH/RT)_per_s": 20.2}}, "400 °C": {"log10_of_the_rate_per_s": {"ωB97M-V": -0.7, "PBE0-D3(BJ)": -0.1, "r²SCAN-D4": 1.2, "ωB97M(2)": -0.9, "CCSD(T)": -0.6}, "spread_across_methods_in_powers_of_ten": 2.1, "in_ωB97M-V": {"set_by": "the products' parting", "ΔH_kJ_per_mol": 268, "log10_of_the_prefactor_of_exp(−ΔH/RT)_per_s": 20.1}}}, "species": [{"species": "Sb(SiMe3)3", "name": "tris(trimethylsilyl)antimony", "formula": "C9H27SbSi3", "spin": "singlet", "starts_relaxed": {"by the learned potential": 32, "by DFT, until clearly higher": 1}, "in_PBE0-D3(BJ)": {"bonds_to_the_centre": [{"ligand": "SiMe3", "count": 3, "distances_Å": {"Sb–Si": 2.568}, "bond_order": 0.94, "relaxed_force_constant_N_per_m": 134, "ligand's_intrinsic_charge_e": 0.07}], "angles_degrees": {"Si–Sb–Si": [98]}, "centre's_charge_e": {"intrinsic": -0.2, "Bader": -0.45}, "dipole_moment_D": 1.35, "highest_filled_level_eV": -5.94, "orbital_gap_eV": 5.6, "zero_point_energy_kJ_per_mol": 880.4, "entropy_at_298_K_J_per_mol_K": 689, "strongest_harmonic_infrared_bands_[cm⁻¹,km/mol]": [[842, 502], [858, 421], [1267, 144], [3041, 101], [3122, 103]], "atoms_Å": "Sb 0.000 0.000 0.000; C 3.138 -0.169 -1.745; Si 2.014 -1.361 -0.830; C 1.602 -2.790 -1.978; C 2.920 -2.027 0.675; H 2.635 0.260 -2.614; H 4.039 -0.682 -2.094; H 3.443 0.655 -1.097; H 0.929 -3.507 -1.508; H 2.523 -3.316 -2.250; H 1.135 -2.439 -2.900; H 2.318 -2.760 1.214; H 3.170 -1.222 1.368; H 3.850 -2.515 0.371; C -0.894 -3.578 0.811; Si -1.105 -1.819 1.436; C -2.939 -1.430 1.557; C -0.340 -1.701 3.147; H -1.420 -4.268 1.478; H -1.300 -3.702 -0.194; H 0.157 -3.870 0.791; H -3.100 -0.410 1.913; H -3.436 -1.531 0.590; H -3.426 -2.114 2.257; H -0.796 -2.431 3.822; H 0.734 -1.896 3.113; H -0.485 -0.706 3.570; C -0.499 0.380 -3.562; Si -1.482 -0.234 -2.084; C -2.105 -1.969 -2.442; C -2.964 0.888 -1.824; H 0.351 -0.270 -3.778; H -1.133 0.410 -4.452; H -0.115 1.387 -3.386; H -2.702 -1.960 -3.359; H -1.285 -2.675 -2.579; H -2.740 -2.339 -1.636; H -3.621 0.865 -2.698; H -2.648 1.920 -1.661; H -3.547 0.577 -0.954"}}, {"species": "Sb(SiMe3)2", "name": "bis(trimethylsilyl)antimony", "formula": "C6H18SbSi2", "spin": "doublet", "⟨S²⟩_in_ωB97M-V": 0.753, "starts_relaxed": {"by the learned potential": 32, "by DFT, until clearly higher": 1}, "in_PBE0-D3(BJ)": {"bonds_to_the_centre": [{"ligand": "SiMe3", "count": 2, "distances_Å": {"Sb–Si": 2.576}, "bond_order": 0.96, "relaxed_force_constant_N_per_m": 131, "ligand's_intrinsic_charge_e": 0.07}], "angles_degrees": {"Si–Sb–Si": [96]}, "centre's_charge_e": {"intrinsic": -0.14, "Bader": -0.3}, "centre's_intrinsic_spin_population": 0.99, "dipole_moment_D": 1.51, "highest_filled_level_eV": -5.83, "orbital_gap_eV": 2.98, "zero_point_energy_kJ_per_mol": 585.6, "entropy_at_298_K_J_per_mol_K": 556, "strongest_harmonic_infrared_bands_[cm⁻¹,km/mol]": [[842, 295], [857, 239], [872, 129], [1267, 116], [3040, 62]], "atoms_Å": "Sb 0.000 0.000 0.000; C -2.110 -1.151 -2.754; Si -1.465 -1.802 -1.115; C -0.557 -3.424 -1.394; C -2.917 -2.119 0.031; H -2.673 -0.226 -2.611; H -2.778 -1.886 -3.212; H -1.299 -0.946 -3.454; H 0.262 -3.316 -2.106; H -0.145 -3.812 -0.460; H -1.252 -4.169 -1.791; H -2.583 -2.507 0.995; H -3.479 -1.201 0.217; H -3.599 -2.850 -0.411; C 3.222 1.056 -1.230; Si 2.095 -0.430 -1.436; C 2.986 -1.962 -0.812; C 1.699 -0.633 -3.262; H 4.148 0.913 -1.795; H 3.485 1.209 -0.182; H 2.743 1.968 -1.591; H 3.903 -2.119 -1.386; H 3.260 -1.852 0.239; H 2.368 -2.856 -0.907; H 1.099 -1.523 -3.453; H 1.155 0.232 -3.646; H 2.629 -0.726 -3.831"}}, {"species": "SiMe3", "name": "trimethylsilyl radical", "formula": "C3H9Si", "smiles": "C[Si](C)C", "spin": "doublet", "⟨S²⟩_in_ωB97M-V": 0.751}], "run_times": ["search over shapes, conformers and spins, with the learned potential OrbMol-v2, 3 runs (13 to 40 atoms): 19 to 321 s each on 4 vCPUs (AMD EPYC, Intel Xeon).", "PBE0-D3(BJ) relaxations and vibrations, in the DFT code, 2 runs (27 to 40 atoms): 293 to 337 s each on 16 vCPUs (AMD EPYC).", "single points in four functionals, with PBE0's charges and bond orders, in the DFT code, 2 runs (27 to 40 atoms): 168 to 170 s each on 16 vCPUs (AMD EPYC).", "PBE0-D3(BJ) relaxations and vibrations, in the DFT code (13 atoms): 36 s on 4 vCPUs (AMD EPYC).", "single points in four functionals, with PBE0's charges and bond orders, in the DFT code (13 atoms): 38 s on 4 vCPUs (AMD EPYC).", "PBE0 single points without and with spin–orbit coupling, in the DFT code (40 atoms): 15 s on 16 vCPUs (AMD EPYC).", "CCSD(T) in a triple-zeta basis, and MP2 in a quadruple-zeta one, in the DFT code, 2 runs (27 to 40 atoms): 82 to 97 s each on one H200.", "PBE0 single points without and with spin–orbit coupling, in the DFT code (27 atoms): 161 s on 8 vCPUs (AMD EPYC).", "PBE0 single points without and with spin–orbit coupling, in the DFT code (13 atoms): 22 s on 4 vCPUs (AMD EPYC).", "CCSD(T) in a triple-zeta basis, and MP2 in a quadruple-zeta one, in the DFT code (13 atoms): 49 s on 16 vCPUs (AMD EPYC).", "PBE0-D3(BJ) single points of the two unrelaxed fragments, in the DFT code (27 atoms): 21 s on 16 vCPUs (AMD EPYC)."]}